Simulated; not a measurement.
{"formula": "BaCa14La", "space_group": "P4/mmm", "property": "magnetic ground state among collinear orders", "method": {"name": "r²SCAN", "program": "dft", "known_error": "On metals with no moment on V to Ni or in an f shell in our tests, it told rightly whether a magnet has a net moment or is an antiferromagnet in 4 of 7, gave moments to 7 of 18 that have no magnetic order, and made weak magnets' moments several times too large. Its competing phases and elements may have used any of our builds. Put on one zero, their energies agreed within 0.13 meV per atom in nine of ten, but about one magnetic run in fifty ended in another state."}, "notes": ["The moments are spins alone, and a site's is that within a sphere whose radius is about 0.4 of its atom's shortest bond.", "A label such as Ca4 counts that element's sites, in the structure's order.", "r²SCAN can give a metal moments that are too large, or that the real one lacks, and can choose the wrong order."], "caution": "Some of these results are doubtful; see the notes after them.", "values": {"magnetic_order": "antiferromagnetic", "kind_of_order_is_decided_in_this_method": true, "net_moment_μB_per_formula_unit": 0.0, "site_moments_μB": {"Ba": [0.51, -0.51], "Ca4": [0.03, -0.03], "La": [0.83, -0.83]}}, "structure": {"cell": {"a": 8.249, "c": 10.424}, "sites": [["Ba", "1a", 0, 0, 0], ["Ca", "1b", 0, 0, 0.5], ["Ca", "1d", 0.5, 0.5, 0.5], ["Ca", "2e", 0, 0.5, 0.5], ["Ca", "2f", 0, 0.5, 0], ["Ca", "8r", 0.2564, 0.2564, 0.2521], ["La", "1c", 0.5, 0.5, 0]], "relaxed_in": "r²SCAN", "starting_structure": "a calculated one from the Alexandria database"}, "ground_state": {"method": "r²SCAN", "program": "dft", "energy_above_hull_meV_per_atom": 26}, "notes_on_the_results": {"notes": ["By their coarse meshes of k-points, the list's energies can be several meV off.", "Spins are parallel out to 8.25 Å, and opposed in all of the La–La pairs at 10.42 Å and in none at 11.67 Å. The spins form alternating (001) layers, 10.4 Å apart.", "This is the lowest state found from 12 collinear starts. The list's distances and energies, per La, are from rougher runs with fewer k-points, on one structure close to the final one. With the two compared states relaxed and with the full k-points, this state lies 44 meV per La below parallel spins."]}}